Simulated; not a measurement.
{"formula": "La2RhS", "space_group": "Cmcm", "property": "electric field gradients and quadrupole couplings", "method": {"name": "r²SCAN+rVV10", "program": "dft", "known_error": "In our tests on 74 crystals, 83 quadrupole couplings of various elements lay typically 10% from the measured ones, and within 25% four times in five, though small ones can be far off."}, "notes": ["The gradients are for atoms at rest. Vzz is the tensor's principal value of largest size. A coupling is the size of eQVzz/h, for the isotope's tabulated quadrupole moment Q (Stone, IAEA, INDC(NDS)-0833, 2021). A site's number counts its element's sites in the structure's order."], "caution": "Some of these results are doubtful; see the notes after them.", "structure": {"cell": {"a": 4.016, "b": 23.484, "c": 4.184}, "sites": [["La", "4c", 0, 0.0633, 0.25], ["La", "4c", 0, 0.3166, 0.25], ["Rh", "4c", 0, 0.4544, 0.25], ["S", "4c", 0, 0.1895, 0.25]], "relaxed_in": "r²SCAN+rVV10", "starting_structure": "a calculated one from the Alexandria database"}, "values": {"sites": {"La1": {"Vzz_1e21_V_per_m2": 6.17, "asymmetry": 0.0, "Vzz_axis": "along c", "isotope": "139La", "quadrupole_coupling_size_MHz": 30.7, "highest_NQR_line_MHz": 6.59}, "La2": {"Vzz_1e21_V_per_m2": -2.68, "asymmetry": 0.9, "Vzz_axis": "along c", "isotope": "139La", "quadrupole_coupling_size_MHz": 13.3, "highest_NQR_line_MHz": 2.61}, "Rh": {"Vzz_1e21_V_per_m2": 5.64, "asymmetry": 0.94}, "S": {"Vzz_1e21_V_per_m2": 0.77, "asymmetry": 0.69, "isotope": "33S", "quadrupole_coupling_size_MHz": 1.29, "highest_NQR_line_MHz": 0.692}}}, "ground_state": {"method": "r²SCAN+rVV10", "program": "dft", "energy_above_hull_meV_per_atom": 64, "magnetic_order": "none"}, "notes_on_the_results": {"notes": ["At Rh and S, a coarser mesh of k-points may change the gradient by up to a quarter, or by 0.04 × 10²¹ V/m² where it is small.", "Where the asymmetry is near 1, Vzz's sign and axis say little."]}, "run_times": {"this_property": ["r²SCAN+rVV10 single point with electric field gradients, 2 runs (8 atoms): 17 s (1,404 k-points) and 22 s (2,080 k-points) on 16 vCPUs (AMD EPYC)."]}}